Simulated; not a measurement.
{"formula": "Cs2BiBr5", "space_group": "Pnma", "property": "refractive index and optical absorption", "method": {"name": "r²SCAN with spin–orbit coupling, by independent particles, with the shift that would give HSE06's gap without the coupling, and without excitons, local fields or phonons", "program": "dft", "known_error": "In our tests it missed 15 measured gaps of compounds of Tl, Pb or Bi by 0.4 eV on average, mostly too low, and eight refractive indices were 4% too high."}, "notes": ["Each transition is smeared by 0.1 eV, which limits how well an onset is placed.", "The remaining notes are on the crystal's structure and ground state.", "Without spin–orbit coupling, the gap in r²SCAN+rVV10 of a compound of Pb, Bi or Po can be far wider than the real one, as it is in PbTe and Bi₂Te₃.", "With spin–orbit coupling a gap in r²SCAN+rVV10 is usually too narrow, so it needn't be nearer the real one than the gap without."], "caution": "The crystal's structure or ground state is in some doubt; see the notes after the results.", "structure": {"cell": {"a": 13.852, "b": 9.612, "c": 8.883}, "sites": [["Cs", "8d", 0.1668, 0.0106, 0.0849], ["Bi", "4c", 0.0004, 0.25, 0.5538], ["Br", "4c", 0.0169, 0.25, 0.8939], ["Br", "4c", 0.1863, 0.25, 0.4062], ["Br", "4c", 0.3019, 0.25, 0.8644], ["Br", "8d", 0.0594, 0.552, 0.6711]], "relaxed_in": "r²SCAN+rVV10", "starting_structure": "a calculated one from the Alexandria database"}, "values": {"refractive_index_at_long_wavelengths": 2.04, "electronic_permittivity": 4.17, "refractive_index_at_589_nm": 2.2, "refractive_index_at_589_nm_by_polarisation": {"along a": 2.14, "along b": 2.23, "along c": 2.23}, "birefringence_at_long_wavelengths": 0.052, "birefringence_at_589_nm": 0.087, "abbe_number": 6.7, "onset_of_direct_absorption_at_1_per_μm_eV": 3.02, "onset_above_band_gap_eV": 0.0, "onset_of_direct_absorption_at_10_per_μm_eV": 3.04, "direct_absorption_at_589_nm_per_μm": 0, "efficiency_of_an_ideal_solar_cell_0.5_μm_thick_by_direct_absorption_percent": 4.3}, "ground_state": {"method": "r²SCAN+rVV10", "program": "dft", "energy_above_hull_meV_per_atom": 25, "magnetic_order": "none"}, "notes_on_the_results": {"notes": ["Every transition is moved up by 0.51 eV, which without the coupling would make the least direct gap 3.88 eV, as in HSE06. The coupling narrows r²SCAN's least direct gap by 0.86 eV, to 2.51 eV, which the shift makes 3.02 eV. It narrows r²SCAN's band gap by 0.86 eV, and the same change turns the 3.88 eV in HSE06 into 3.02 eV.", "Up to 10 eV, the mean ε₂, smoothed, has 5 peaks, of which the lowest in energy and the most prominent are 3.8 at 3.2 eV, 4.1 at 3.7 eV, 4.1 at 5.3 eV and 3.8 at 8.9 eV.", "Sunlight (AM1.5G) offers 1.7 mA/cm² above the band gap of 3.02 eV, of which a film 500 nm thick on a mirror, with no reflection at its front, absorbs 1.7. With only the radiative loss of a perfect absorber with that gap, a film's efficiency would be 4.3%.", "Without the coupling, by the same functional and shift, absorption would reach 1 per μm at 3.88 eV, which is at its band gap of 3.88 eV; the index at 589 nm would be 2.11; the Abbe number would be 14.1; a film's efficiency would be 0.1%.", "The remaining notes are on the crystal's structure and ground state.", "The ground state's band edges weren't searched for again with spin–orbit coupling, so its gap with that may be too wide."]}, "run_times": {"this_property": ["r²SCAN single point (32 atoms, 8 k-points): 35 s on 4 vCPUs (Intel Xeon).", "r²SCAN single point (32 atoms, 36 k-points): 18 s on 16 vCPUs (Intel Xeon).", "r²SCAN single point with band energies, 3 runs (32 atoms, 8 k-points): from 53 s (bands at 39 k-points) to 3.0 min (bands at 75 k-points) on 16 vCPUs (AMD EPYC), summing to 5.9 min.", "HSE06 single point with band energies (32 atoms, 4 k-points, bands at 3 k-points): 4.7 min on 32 vCPUs (AMD EPYC).", "r²SCAN+SOC single point with band energies (32 atoms, 8 k-points, with a search for the band edges): 89 min on 16 vCPUs (AMD EPYC).", "r²SCAN+SOC single point with independent-particle optics (32 atoms, 8 k-points, 64-point k-mesh for the optics, 398 empty bands): 71 min on 16 vCPUs (Intel Xeon).", "r²SCAN single point with independent-particle optics, 2 runs (32 atoms, 199 empty bands): 3.7 min (8 k-points, 64-point k-mesh for the optics) and 13 min (18 k-points) on 16 vCPUs (AMD EPYC).", "Together these used 51 vCPU-hours."]}}